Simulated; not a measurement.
{"formula": "ZrPd9Ag2", "space_group": "P4/mmm", "property": "relaxed structure and formation energy", "method": {"name": "r²SCAN", "program": "dft", "known_error": "On alloys and other crystals with few anions or none in our tests, it missed measured formation enthalpies by 0.05 eV per atom and volumes by 1.5% on average. Its competing phases and elements may have used any of our builds. Put on one zero, their energies agreed within 0.13 meV per atom in nine of ten, but about one magnetic run in fifty ended in another state."}, "notes": ["A learned potential took the relaxation's first steps, and DFT finished it. No distortion of lower symmetry was looked for, except any that an order of spins or orbitals brings, so the crystal may be unstable against one.", "The hull is built from a list of measured and predicted phases of these elements, in the same method. Most of those were relaxed by a learned potential and then loosely by DFT, which in a few left the potential's cell as it was.", "In our tests the cohesive energies of 22 transition metals missed by 0.4 eV per atom on average, and a compound carries its elements' errors in proportion.", "The states at the Fermi level are averaged over about 0.1 eV.", "A label such as Pd1 counts that element's sites, in the structure's order.", "The formation energy is relative to ω-Zr (lower in r²SCAN than its usual form), fcc Pd (ferromagnetic in r²SCAN, unlike the real metal; the moments lower that metal by about 10 meV per Pd atom) and fcc Ag.", "Our list of phases has no other structure of this formula, so none was compared."], "structure": {"cell": {"a": 3.987, "c": 11.831}, "sites": [["Zr", "1a", 0, 0, 0], ["Pd", "1c", 0.5, 0.5, 0], ["Pd", "2e", 0, 0.5, 0.5], ["Pd", "2h", 0.5, 0.5, 0.3321], ["Pd", "4i", 0, 0.5, 0.1653], ["Ag", "2g", 0, 0, 0.3356]], "relaxed_in": "r²SCAN", "before_relaxation": {"source": "a calculated one from the Alexandria database", "space_group": "P4/mmm", "cell": {"a": 4.019, "c": 12}, "sites": [["Zr", "1a", 0, 0, 0], ["Pd", "1c", 0.5, 0.5, 0], ["Pd", "2e", 0, 0.5, 0.5], ["Pd", "2h", 0.5, 0.5, 0.3322], ["Pd", "4i", 0, 0.5, 0.1651], ["Ag", "2g", 0, 0, 0.3354]]}}, "values": {"formation_energy_eV_per_atom": -0.32, "energy_above_hull_meV_per_atom": 29, "cohesive_energy_eV_per_atom": 4.35, "band_gap_eV": 0.0, "states_at_fermi_level_per_eV_per_atom": 0.75, "unenhanced_sommerfeld_coefficient_mJ_per_K2_per_mol_of_atoms": 1.76, "density_g_per_cm3": 11.17, "volume_Å3_per_atom": 15.67, "magnetic_order": "none", "dimensions_of_bonding": 3, "is_polar": false, "nearest_neighbours_Å": {"Pd–Ag": 2.79, "Pd–Pd": 2.79, "Zr–Pd": 2.79}, "neighbours": {"Zr": "12 Pd (8 at 2.79 and 4 at 2.82 Å) [cuboctahedron]", "Pd1": "8 Pd at 2.79 Å and 4 Zr at 2.82 Å [cuboctahedron]", "Pd2": "4 Ag at 2.79 Å and 8 Pd (4 at 2.81 and 4 at 2.82 Å) [cuboctahedron]", "Pd3": "8 Pd at 2.81 Å and 4 Ag at 2.82 Å [cuboctahedron]", "Pd4": "2 Zr at 2.79 Å, 8 Pd (2 at 2.79, 2 at 2.81 and 4 at 2.82 Å) and 2 Ag at 2.83 Å [cuboctahedron]", "Ag": "12 Pd (4 at 2.79, 4 at 2.82 and 4 at 2.83 Å) [cuboctahedron]"}, "shortest_distances_of_other_pairs_Å": {"Ag–Ag": 3.89, "Zr–Ag": 3.97, "Zr–Zr": 3.99}, "lowest_mixture_of_other_formulas": [{"formula": "ZrPd8", "space_group": "I4/mmm", "share_of_atoms": 0.75, "formation_energy_eV_per_atom": -0.439, "structure_is_by_analogy": true}, {"formula": "PdAg3", "space_group": "P4/mmm", "share_of_atoms": 0.143, "formation_energy_eV_per_atom": -0.075, "structure_is_by_analogy": true}, {"formula": "Pd4Ag5", "space_group": "C2/m", "share_of_atoms": 0.107, "formation_energy_eV_per_atom": -0.076, "structure_is_from": "Alexandria"}], "energy_above_that_mixture_meV_per_atom": 29}, "notes_on_the_results": {"notes": ["No lower state came from starting with parallel or opposed spins."]}, "run_times": {"relaxation_and_ground_state": ["The learned potential PET-MAD, first guess at the structure, which DFT may not use (12 atoms): 15 s on 4 vCPUs (AMD EPYC).", "r²SCAN single point, 9 runs (12 atoms): from 14 s (243 k-points, light settings) to 69 s (50 k-points, spin-polarised) on 4 vCPUs (Intel Xeon), summing to 4.2 min.", "r²SCAN single point, 4 runs (spin-polarised, light settings): from 16 s (12 atoms, 243 k-points) to 36 s (24 atoms, 100 k-points) on 16 vCPUs (Intel Xeon), summing to 1.8 min.", "r²SCAN relaxation, 2 runs (12 atoms, 5 steps): 13 s (196 k-points) and 21 s (486 k-points) on 16 vCPUs (Intel Xeon).", "r²SCAN single point with band energies (12 atoms, 256 k-points, bands at 126 k-points): 22 s on 16 vCPUs (Intel Xeon).", "Together these used 61 vCPU-minutes."]}}